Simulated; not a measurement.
{"formula": "La2Mn2Ni15", "space_group": "R-3m", "property": "plasma frequency and Fermi velocity", "method": {"name": "r²SCAN", "program": "The DFT code and BoltzTraP2 26.3.1", "known_error": "In our tests on 28 metals, its plasma frequencies missed the measured ones by 13% in the median and were mostly too high, most of all in the magnets Fe and FeSn, at 1.7 and 2.6 times the measured."}, "notes": ["BoltzTraP2 interpolated the bands from 5253 irreducible k-points. The sums over the Fermi surface are at 300 K, without spin–orbit coupling. The plasma frequency is Drude's, unscreened. All electrons are taken to have one mean free path λ, which isn't calculated. Correlations that make electrons heavier are left out.", "These are the figures of the magnetic order that is given, and can change much with that order.", "The remaining notes are on the crystal's structure and ground state.", "r²SCAN can give a metal moments that are too large, or that the real one lacks, and can choose the wrong order."], "structure": {"cell": {"a": 8.386, "c": 12.247}, "sites": [["La", "6c", 0, 0, 0.3483], ["Mn", "6c", 0, 0, 0.1022], ["Ni", "9d", 0.5, 0, 0.5], ["Ni", "18f", 0.2889, 0, 0], ["Ni", "18h", 0.164, 0.836, 0.1765]], "relaxed_in": "r²SCAN", "starting_structure": "a calculated one from the Alexandria database"}, "values": {"plasma_frequency_eV": 2.78, "rms_fermi_velocity_1e5_m_per_s": 2.31, "resistivity_times_mean_free_path_1e-16_ohm_m2": 18.9, "lowest_plasma_frequency_eV": 2.73, "highest_plasma_frequency_eV": 2.87, "resistivity_times_mean_free_path_along_best_axis_1e-16_ohm_m2": 16.8, "resistivity_times_mean_free_path_along_worst_axis_1e-16_ohm_m2": 20.2, "spin_polarisation_of_current_percent": 55}, "ground_state": {"method": "r²SCAN", "program": "dft", "energy_above_hull_meV_per_atom": 45, "magnetic_order": "ferromagnetic"}, "notes_on_the_results": {"notes": ["The plasma frequency is 2.73 eV in the ab plane and 2.87 along c, with a root mean square of 2.78.", "The resistivity times λ is 20.2 × 10⁻¹⁶ Ω m² in the ab plane and 16.8 along c, with a harmonic mean of 18.9.", "The mean plasma frequency is 2.45 eV for the majority spin and 1.32 eV for the minority spin, which add in squares. In these sums the two spins have 0.16 and 0.57 states per eV and atom, with root-mean-square velocities of 4.36 and 1.24 × 10⁵ m/s. With one relaxation time, the current's spin polarisation is 55%, in favour of the majority spin."]}, "run_times": {"this_property": ["r²SCAN single point with band energies, 50 runs (19 atoms, 400 k-points, spin-polarised): from 37 s (bands at 160 k-points) to 2.5 min (bands at 213 k-points) on 16 vCPUs, summing to 61 min.", "BoltzTraP2, band interpolation and Boltzmann transport, 5 runs (19 atoms): from 8 s (25 bands, 50 irreducible k-points) to 52 s (26 bands, 2,128 irreducible k-points) on 4 vCPUs (AMD EPYC), summing to 92 s.", "BoltzTraP2, band interpolation and Boltzmann transport (19 atoms, 26 bands, 5,253 irreducible k-points): 2.0 min on 32 vCPUs (Intel Xeon).", "Together these used 17 vCPU-hours."]}}